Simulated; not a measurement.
{"formula": "La5Ag2Si2", "space_group": "Cmce", "property": "magnetic ground state among collinear orders", "method": {"name": "r²SCAN", "program": "dft", "known_error": "On metals with no moment on V to Ni or in an f shell in our tests, it told rightly whether a magnet has a net moment or is an antiferromagnet in 4 of 7, gave moments to 7 of 18 that have no magnetic order, and made weak magnets' moments several times too large. Its competing phases and elements may have used any of our builds. Put on one zero, their energies agreed within 0.13 meV per atom in nine of ten, but about one magnetic run in fifty ended in another state."}, "notes": ["The moments are spins alone, and a site's is that within a sphere whose radius is about 0.4 of its atom's shortest bond.", "A label such as La1 counts that element's sites, in the structure's order."], "caution": "Some of these results are doubtful; see the notes after them.", "structure": {"cell": {"a": 16.35, "b": 8.004, "c": 7.921}, "sites": [["La", "4a", 0, 0, 0], ["La", "16g", 0.1319, 0.1825, 0.322], ["Ag", "8d", 0.2135, 0, 0], ["Si", "8f", 0, 0.1106, 0.6105]], "relaxed_in": "r²SCAN", "starting_structure": "a calculated one from the Alexandria database"}, "values": {"magnetic_order": "antiferromagnetic", "kind_of_order_is_decided_in_this_method": false, "net_moment_μB_per_formula_unit": 0.0, "site_moments_μB": {"La1": [0.17, -0.17], "La2": [0.07, -0.07]}, "list_of_orders": [{"order": "the ground state's order (spins opposed in all of the La1–La1 pairs at 9.08 Å)", "energy_meV_per_magnetic_atom": -2.1}, {"order": "parallel spins", "energy_meV_per_magnetic_atom": 0}, {"order": "no moments", "energy_meV_per_magnetic_atom": 8.1}]}, "ground_state": {"method": "r²SCAN", "program": "dft", "energy_above_hull_meV_per_atom": 43}, "notes_on_the_results": {"notes": ["By their coarse meshes of k-points, the list's energies can be several meV off.", "The magnetic order is undecided, since the lowest states are too close to rank with confidence. One of them has a net moment of 0.8 μB per formula unit, and the values are for another. Spins are parallel out to 8.00 Å, and opposed in all of the La1–La1 pairs at 9.08 Å and in all at 9.10 Å. The spins form alternating (100) layers, 8.2 Å apart. DFT often gives a metal weak moments that the real one lacks, so this one's may not be real.", "This is the lowest state found from six collinear starts. The list's distances and energies, per magnetic atom, are from rougher runs with fewer k-points, on the structure relaxed from parallel spins. With the full k-points, and relaxed only where that promised a gain, this state lies 1.2 meV per magnetic atom below parallel spins. Relaxing this order promised next to no gain, so its structure is the one to which the parallel start relaxed. The atoms that count as magnetic here are 1/5 of the La."]}}